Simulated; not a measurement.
{"formula": "Ta2VIr", "space_group": "Fm-3m", "property": "Mössbauer parameters", "of": {"nucleus": "193Ir"}, "method": {"name": "r²SCAN", "program": "dft", "known_error": "In our tests its isomer shifts missed 7 measured ones by 0.12 mm/s on average, of a range of 2.5, but none was in an alloy."}, "notes": ["The parameters are for atoms at rest. They are calculated with harder PAW data than usual. Velocities are for the γ ray of 73 keV.", "The isomer shift is against Ir metal, from the density at the nucleus by a straight line that is fitted to the measured shifts of 7 sites. So few sites make the known error itself unsure, and five of them are complex ions, which we calculated in salts of our own choice.", "The values leave out spin–orbit coupling."], "values": {"sites": {"Ir": {"isomer_shift_mm_per_s": 1.68, "quadrupole_splitting_mm_per_s": 0}}}, "structure": {"cell": {"a": 6.307}, "sites": [["Ta", "8c", 0.25, 0.25, 0.25], ["V", "4a", 0, 0, 0], ["Ir", "4b", 0.5, 0.5, 0.5]], "relaxed_in": "r²SCAN", "starting_structure": "a calculated one from the Materials Project"}, "ground_state": {"method": "r²SCAN", "program": "dft", "energy_above_hull_meV_per_atom": 114, "magnetic_order": "none"}, "notes_on_the_results": {"notes": ["By Löwdin's projections, Ir's d orbitals hold 7.77 electrons. These counts move charge from anions to cations, so they compare only between sites with like neighbours, and to about 0.03 electron.", "The remaining notes are on the crystal's structure and ground state.", "Spin–orbit coupling takes the ground state's density of states at the Fermi level from 0.28 to 0.17 per eV per atom."]}, "run_times": {"this_property": ["r²SCAN single point with electric field gradients, 2 runs (4 atoms, 800 eV cutoff): 31 s (18×18×18 k-mesh) and 64 s (25×25×25 k-mesh) on 4 vCPUs (AMD EPYC).", "r²SCAN single point (4 atoms, 15×15×15 k-mesh): 9 s on 4 vCPUs (AMD EPYC).", "Together these used 6.9 vCPU-minutes."]}}